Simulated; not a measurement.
{"formula": "YCo2GeP", "space_group": "I4mm", "property": "orbital make-up of the electronic states", "method": {"name": "r²SCAN, with Löwdin's projections of the states", "program": "our DFT code", "known_error": "In our tests on 61 crystals, our DFT code and VASP agreed within 0.05 eV on a centre and 1 point on a share nine times in ten, but another choice of orbitals often changes a share by 10 to 60% of itself, and typically moves a centre by 0.1 eV, or by 0.3 for an early metal's d and 0.7 for a metal's p."}, "notes": ["Our DFT code projects the states on free atoms' orbitals, made orthogonal by Löwdin's method, and our own script averages over energy, so counts and shares are approximate.", "A shell's centre is the mean energy of the middle 80% of its filled states, over all its element's atoms, and its marks are the means around their 10% and 90% points. Its count includes its share of the bonds, so a formally empty shell has one too.", "Energies are from the Fermi level, and states are counted down to −12 eV, or −17 for Y 4d, Ge 4s, Ge 4p and P 3p. A shell may have gaps between its marks, so its centre is a mean and needn't be a level. Weight in a distant band can pull a mark far out, and the centre too.", "Densities of states are of both spins, and are converged to about 5%, except beside narrow peaks and in dips. Those at the Fermi level are averaged over about 0.1 eV, so beside a steep edge they take in its tail.", "The rest of the states lies in shells that aren't named, such as most elements' outer s, or in no orbital, as between the atoms. Most metals' empty p shells aren't projected on, so their neighbours' counts and shares take in part of that weight.", "The d shell of Y is wide enough to take in part of the neighbours' states, so its weight in the filled states and at the Fermi level can be too high.", "The remaining notes are on the crystal's structure and ground state.", "r²SCAN can give a metal moments that are too large, or that the real one lacks, and can choose the wrong order."], "structure": {"cell": {"a": 3.923, "c": 9.569}, "sites": [["Y", "2a", 0, 0, 0], ["Co", "4b", 0, 0.5, 0.2396], ["Ge", "2a", 0, 0, 0.3702], ["P", "2a", 0, 0, 0.6334]], "relaxed_in": "r²SCAN", "starting_structure": "a calculated one from the Open Quantum Materials Database"}, "values": {"filled_shells": {"Y 4d": {"electrons_per_atom": 2.2, "centre_eV": -3.11, "lower_mark_eV": null, "upper_mark_eV": -0.5}, "Co 3d": {"electrons_per_atom": 8.0, "centre_eV": -1.99, "lower_mark_eV": -4.1, "upper_mark_eV": -0.6}, "Ge 4s": {"electrons_per_atom": 1.4, "centre_eV": -9.46, "lower_mark_eV": -11.6, "upper_mark_eV": -5.2}, "Ge 4p": {"electrons_per_atom": 3.0, "centre_eV": -3.82, "lower_mark_eV": -6.8, "upper_mark_eV": -1.6}, "P 3p": {"electrons_per_atom": 3.7, "centre_eV": -4.92, "lower_mark_eV": -6.9, "upper_mark_eV": -2.3}}, "states_at_the_fermi_level_per_eV_per_atom": 0.43, "mean_states_per_eV_per_atom_in_ranges_from_the_fermi_level": {"−1.5 to 0 eV": 1.01, "−0.3 to 0 eV": 0.49, "0 to 0.3 eV": 0.38, "0 to 1.5 eV": 0.44}, "shares_at_the_fermi_level_percent": {"Co 3d": 55, "Y 4d": 19, "Ge 4p": 9, "P 3p": 7, "Ge 4s": 1, "the rest": 9}, "states_at_the_fermi_level_per_eV_per_atom_of_its_element": {"Y 4d": 0.41, "Co 3d": 0.58, "Ge 4s": 0.028, "Ge 4p": 0.2, "P 3p": 0.14}}, "ground_state": {"method": "r²SCAN", "program": "our DFT code", "energy_above_hull_meV_per_atom": 0, "magnetic_order": "ferromagnetic"}, "notes_on_the_results": {"notes": ["Part of Y 4d lies far down, among the s bands, which pull its lower mark down to −9.2 eV, so that isn't given as a value.", "Within 1.5 eV of the Fermi level the density of states, per eV and atom and averaged over about 0.1 eV, is highest (1.51) at −1.30 eV. It stays above half of that from −2.12 to −0.43 eV, which reaches beyond those 1.5 eV. Within 1.5 eV of the Fermi level it is lowest (0.29) at the upper end of that range."]}, "run_times": {"this_property": ["Our DFT code, r²SCAN single point with density of states (5 atoms, 10×10×10 k-mesh, 18×18×18 k-mesh for the density of states, spin-polarised): 37 s on 16 vCPUs (AMD EPYC)."]}}